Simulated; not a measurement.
{"formula": "BiVO4", "space_group": "I4_1/a", "property": "point defect", "of": {"defect": "F on O's site"}, "method": {"name": "HSE06 supercell at one k-point, with the atoms held where r²SCAN left them after a search in PBEsol, and corrected for its size", "program": "VASP 6.6.1, with our DFT code for the band gap and the permittivities, and pydefect 0.10.1 for the correction", "known_error": "Twenty donors' levels were 0.13 eV from measured ones on average, but the eight deeper than 0.1 eV were 0.3 off and the worst 1.2."}, "notes": ["Charges from +1 to −1 were calculated, in a supercell of 60 atoms whose images lie 10.0 Å apart. There, at one mean-value k-point, away from Γ, VASP relaxed nine defect structures with PBEsol, and then, with r²SCAN, the best at each charge that the defect held. A relaxation stops, often at its first step in the second functional, once it is predicted to gain under 4 meV more in the first or 8 meV in the second, and that gain is counted. One that runs out of steps may have up to 50 meV left. The size correction (after Kumagai and Oba) uses a static permittivity of 67 to 90 by axis. Of two sites it is on the one that is lowest at a charge of +1, by 0.01 eV in PBEsol. Its other charges were started only there, and on another site its levels may differ.", "Only the nearest neighbours are listed, so longer bonds may be left out.", "In such a compound of Bi and V, HSE06's gap may be too wide as well as too narrow, and the levels' depths err with it.", "The remaining notes are on the crystal's structure and ground state.", "With spin–orbit coupling a gap in r²SCAN is usually too narrow, so it needn't be nearer the real one than the gap without."], "structure": {"origin_choice": 2, "cell": {"a": 5.121, "c": 11.621}, "sites": [["Bi", "4a", 0, 0.25, 0.125], ["V", "4b", 0, 0.25, 0.625], ["O", "16f", 0.1391, 0.0011, 0.7037]], "relaxed_in": "r²SCAN", "starting_structure": "a calculated one from the Materials Project"}, "values": {"host_band_gap_eV": 3.29, "stable_charges": [1, 0], "transition_levels": [{"charges": "+1/0", "above_valence_band_eV": 1.82, "below_conduction_band_eV": 1.47}]}, "ground_state": {"method": "r²SCAN", "program": "our DFT code", "energy_above_hull_meV_per_atom": 0, "magnetic_order": "none"}, "notes_on_the_results": {"notes": ["VASP then ran HSE06 on two of the defect's structures and on the perfect cell, with the atoms held. Those are the states that were stable in r²SCAN or might become so, and the hybrid hasn't tested any other charge. The valence-band top is the perfect cell's highest level, moved by r²SCAN's step from its k-point to the true top, and the gap of 3.3 eV is HSE06's by our DFT code. These values leave out spin–orbit coupling, which narrows the ground state's gap by 0.14 eV.", "As the Fermi level rises through the gap, the defect's charge goes from +1 to 0. (+1/0) lies 1.82 eV above the valence-band top and 1.47 eV below the conduction-band bottom. No negative state was found to be stable in the gap.", "Counting from the valence-band top, the study from r²SCAN's energies, in the same gap, has (+1/0) at 2.20 eV.", "At a charge of +1, it has 1 V at 1.83 Å, where O had 1 V at 1.72 Å. At a charge of 0, with one unpaired electron and 87% of the atoms' spin on one V, it has 1 V at 1.94 Å, where O had 1 V at 1.72 Å.", "The remaining notes are on the crystal's structure and ground state.", "The crystal's relaxation began in space group C2/c with 12 atoms in the primitive cell, and ended within 0.03 Å of the higher symmetry of space group I4_1/a.", "Without spin–orbit coupling, a wide gap in r²SCAN of an oxide of Bi is typically within about 10% of the measured edge of absorption."]}, "run_times": {"this_property": ["Our DFT code, r²SCAN single point, 2 runs (12 atoms): 6 s (75 k-points) and 16 s (256 k-points) on 4 vCPUs (AMD EPYC).", "Our DFT code, r²SCAN single point with band energies (12 atoms, 75 k-points, bands at 125 k-points): 9 s on 16 vCPUs (AMD EPYC).", "Our DFT code, r²SCAN single point with band energies (12 atoms, 128 k-points, bands at 4 k-points): 12 s on 4 vCPUs (AMD EPYC).", "Our DFT code, HSE06 single point with band energies (12 atoms, 75 k-points, bands at 7 k-points): 92 s on 16 vCPUs (AMD EPYC).", "Our DFT code, r²SCAN DFPT Γ-point phonons, permittivity and Born charges with their ground state (12 atoms, 96 k-points, further k-points of its own for the field's response): 28 s on 16 vCPUs (AMD EPYC).", "Our DFT code, r²SCAN DFPT Γ-point phonons with their ground state (12 atoms, 384 k-points): 54 s on 16 vCPUs (AMD EPYC).", "pydefect, finite-size charge corrections, 9 runs: 2 to 3 s each on 4 vCPUs (AMD EPYC), summing to 22 s.", "Its runs, timed or not, include those on the perfect crystal, and the semilocal search for the defect's structures."]}}